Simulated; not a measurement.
{"formula": "Sr3BiO6", "space_group": "R-3", "property": "Bader charges", "method": {"name": "r²SCAN, with Bader's analysis of the density", "program": "our DFT code", "known_error": "In our tests on over 100 crystals, our DFT code's and VASP's mean charges of an element differed by 0.01 e in the median, and by about 0.3 e at most, in perchlorates, where our DFT code's match a calculation with all the electrons."}, "notes": ["A Bader charge is not an oxidation state: in a salt it's usually smaller, and in an alloy it also counts how the atoms share the space.", "Our own script averages the atoms' charges, and gives any maximum of the density on a bond between two like atoms of a non-metal or metalloid to those atoms.", "Electrons between the atoms, as in an electride, count as an atom's unless the density has a maximum there.", "The values leave out spin–orbit coupling.", "The remaining notes are on the crystal's structure and ground state.", "r²SCAN can give a metal moments that are too large, or that the real one lacks, and can choose the wrong order."], "caution": "The crystal's structure or ground state is in some doubt; see the notes after the results.", "values": {"mean_charges_e": {"Sr": 1.62, "Bi": 2.6, "O": -1.24}, "mean_basin_volumes_Å3": {"Sr": 17.6, "Bi": 12.3, "O": 16.6}}, "structure": {"cell": {"a": 6.211, "c": 14.778}, "sites": [["Sr", "3a", 0, 0, 0], ["Sr", "6c", 0, 0, 0.2706], ["Bi", "3b", 0, 0, 0.5], ["O", "18f", 0.0408, 0.2891, 0.5846]], "relaxed_in": "r²SCAN", "starting_structure": "a calculated one from the Alexandria database"}, "ground_state": {"method": "r²SCAN", "program": "our DFT code", "energy_above_hull_meV_per_atom": 111, "magnetic_order": "ferromagnetic", "kind_of_order_is_decided_in_this_method": false}, "notes_on_the_results": {"notes": ["The remaining notes are on the crystal's structure and ground state.", "Another structure of this formula, one from Alexandria in space group R-3 too but with its atoms arranged differently, lies 19 meV per atom below the crystal.", "The crystal's carriers and moments are those of holes in its anions' p bands. A functional without exact exchange spreads such holes too far, and so can a hybrid on the same symmetric structure. A real crystal would probably trap them, on single anions or in bonds between two, and not be a magnetic metal."]}, "run_times": {"this_property": ["Our DFT code, r²SCAN single point with Bader charges (10 atoms, 8×8×8 k-mesh, spin-polarised): 25 s on 16 vCPUs (AMD EPYC)."]}}